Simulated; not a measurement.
{"formula": "Mg2RuGa", "space_group": "P6_3/mmc", "property": "relaxed structure and formation energy", "method": {"name": "r²SCAN", "program": "dft", "known_error": "On alloys and other crystals with few anions or none in our tests, it missed measured formation enthalpies by 0.05 eV per atom and volumes by 1.5% on average. Its competing phases and elements may have used any of our builds. Put on one zero, their energies agreed within 0.13 meV per atom in nine of ten, but about one magnetic run in fifty ended in another state."}, "notes": ["A learned potential took the relaxation's first steps, and DFT finished it. No distortion of lower symmetry was looked for, except any that an order of spins or orbitals brings, so the crystal may be unstable against one.", "The hull is built from a list of measured and predicted phases of these elements, in the same method. Most of those were relaxed by a learned potential and then loosely by DFT, which in a few left the potential's cell as it was.", "In our tests the cohesive energies of 22 transition metals missed by 0.4 eV per atom on average, and a compound carries its elements' errors in proportion.", "The states at the Fermi level are averaged over about 0.1 eV.", "The formation energy is relative to hcp Mg, hcp Ru and α-Ga.", "Our list of phases has no other structure of this formula, so none was compared."], "structure": {"cell": {"a": 4.324, "c": 8.649}, "sites": [["Mg", "4f", "1/3", "2/3", 0.5812], ["Ru", "2c", "1/3", "2/3", 0.25], ["Ga", "2b", 0, 0, 0.25]], "relaxed_in": "r²SCAN", "before_relaxation": {"source": "a calculated one from the Alexandria database", "space_group": "P6_3/mmc", "cell": {"a": 4.37, "c": 8.684}, "sites": [["Mg", "4f", "1/3", "2/3", 0.5802], ["Ru", "2c", "1/3", "2/3", 0.25], ["Ga", "2b", 0, 0, 0.25]]}}, "values": {"formation_energy_eV_per_atom": -0.208, "energy_above_hull_meV_per_atom": 22, "cohesive_energy_eV_per_atom": 3.35, "band_gap_eV": 0.0, "states_at_fermi_level_per_eV_per_atom": 0.47, "unenhanced_sommerfeld_coefficient_mJ_per_K2_per_mol_of_atoms": 1.1, "density_g_per_cm3": 5.2, "volume_Å3_per_atom": 17.51, "magnetic_order": "none", "dimensions_of_bonding": 3, "is_polar": false, "nearest_neighbours_Å": {"Ru–Ga": 2.5, "Mg–Ru": 2.86}, "neighbours": {"Mg": "4 Ru (1 at 2.86 and 3 at 2.89 Å), 4 Mg (3 at 2.86 and 1 at 2.92 Å) and 3 Ga at 2.89 Å", "Ru": "3 Ga at 2.50 Å and 8 Mg (2 at 2.86 and 6 at 2.89 Å)", "Ga": "3 Ru at 2.50 Å and 6 Mg at 2.89 Å"}, "lowest_mixture_of_other_formulas": [{"formula": "MgRuGa2", "space_group": "P2_1/c", "share_of_atoms": 0.5, "formation_energy_eV_per_atom": -0.373, "structure_is_by_analogy": true}, {"formula": "Mg3Ru2", "space_group": "P4_132", "share_of_atoms": 0.312, "formation_energy_eV_per_atom": -0.138, "structure_is_from": "the Materials Project"}, {"formula": "Mg", "share_of_atoms": 0.188}], "energy_above_that_mixture_meV_per_atom": 22}, "notes_on_the_results": {"notes": ["The relaxed crystal is itself among the listed phases, one from Alexandria.", "No lower state came from starting with parallel or opposed spins."]}, "run_times": {"relaxation_and_ground_state": ["The learned potential PET-MAD, first guess at the structure, which DFT may not use (8 atoms): 11 s on 4 vCPUs (Intel Xeon).", "r²SCAN single point, 7 runs: from 8 s (8 atoms, 256 k-points, light settings) to 23 s (8 atoms, 256 k-points, spin-polarised, light settings) on 4 vCPUs (Intel Xeon), summing to 1.7 min.", "r²SCAN single point, 2 runs (16 atoms, 128 k-points, spin-polarised, light settings): 6 to 10 s each on 16 vCPUs.", "r²SCAN relaxation (8 atoms, 405 k-points, 6 steps): 15 s on 4 vCPUs (Intel Xeon).", "r²SCAN single point with band energies (8 atoms, 405 k-points, bands at 147 k-points): 12 s on 4 vCPUs (Intel Xeon).", "Together these used 14 vCPU-minutes."]}}